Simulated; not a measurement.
{"formula": "MgRuZn6", "space_group": "C2/m", "property": "plasma frequency and Fermi velocity", "method": {"name": "r²SCAN", "program": "The DFT code and BoltzTraP2 26.3.1", "known_error": "In our tests on 28 metals, its plasma frequencies missed the measured ones by 13% in the median and were mostly too high, most of all in the magnets Fe and FeSn, at 1.7 and 2.6 times the measured."}, "notes": ["BoltzTraP2 interpolated the bands from 1386 irreducible k-points. The sums over the Fermi surface are at 300 K, without spin–orbit coupling. The plasma frequency is Drude's, unscreened. All electrons are taken to have one mean free path λ, which isn't calculated. Correlations that make electrons heavier are left out."], "values": {"plasma_frequency_eV": 3.95, "rms_fermi_velocity_1e5_m_per_s": 5.69, "resistivity_times_mean_free_path_1e-16_ohm_m2": 18.8, "lowest_plasma_frequency_eV": 3.28, "highest_plasma_frequency_eV": 4.7, "resistivity_times_mean_free_path_along_best_axis_1e-16_ohm_m2": 13.5, "resistivity_times_mean_free_path_along_worst_axis_1e-16_ohm_m2": 26.4}, "structure": {"cell": {"a": 5.324, "b": 8.552, "c": 5.062, "beta": 97.49}, "sites": [["Mg", "2a", 0, 0, 0], ["Ru", "2b", 0, 0.5, 0], ["Zn", "4i", 0.2607, 0, 0.5154], ["Zn", "8j", 0.1765, 0.2548, 0.7507]], "relaxed_in": "r²SCAN", "starting_structure": "a calculated one from the Alexandria database"}, "ground_state": {"method": "r²SCAN", "program": "dft", "energy_above_hull_meV_per_atom": 79, "magnetic_order": "none"}, "notes_on_the_results": {"notes": ["The plasma frequency is 4.70 eV at 5° from the normal to the bc plane, 3.75 at 5° from c and 3.28 along b, with a root mean square of 3.95. On their own k-mesh, these sums have 0.26 states per eV and atom at the Fermi level.", "The resistivity times λ is 13.5 × 10⁻¹⁶ Ω m² at 3° from the normal to the bc plane, 20.8 at 3° from c and 26.4 along b, with a harmonic mean of 18.8."]}, "run_times": {"this_property": ["r²SCAN single point with band energies, 5 runs (8 atoms, 448 k-points): from 10 s (bands at 191 k-points) to 14 s (bands at 320 k-points) on 16 vCPUs (AMD EPYC), summing to 58 s.", "BoltzTraP2, band interpolation and Boltzmann transport, 3 runs (8 atoms, 3 bands): from 6 s (191 irreducible k-points) to 9 s (1,386 irreducible k-points) on 4 vCPUs (AMD EPYC), summing to 21 s.", "Together these used 17 vCPU-minutes."]}}